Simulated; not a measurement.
{"formula": "GeSe", "space_group": "Pnma", "property": "point defect", "of": {"defect": "Se vacancy"}, "method": {"name": "r²SCAN+rVV10 supercell at one k-point, searched from several starting structures in PBEsol, corrected for its size, and set against HSE06's band edges, with the energies of the states that are stable or nearly so from a larger supercell of 96 atoms", "program": "VASP 6.6.1, with our DFT code for the band edges and the permittivity, and pydefect 0.10.1 for the correction", "known_error": "Seven anion vacancies' levels were 0.6 eV from measured ones on average; formation energies were 0.5 eV off for Schottky and Frenkel pairs, nearly all in halides, and a like calculation of neutral oxygen vacancies was 0.8 eV off; those tests had no larger supercell."}, "notes": ["Charges from +2 to 0 were calculated, in a supercell of 48 atoms whose images lie 9.9 Å apart. There, at one mean-value k-point, away from Γ, VASP relaxed seven defect structures with PBEsol, and then, with r²SCAN+rVV10, the best at each charge that the defect held. A relaxation stops, often at its first step in the second functional, once it is predicted to gain under 4 meV more in the first or 8 meV in the second, and that gain is counted. One that runs out of steps may have up to 50 meV left. The size correction (after Kumagai and Oba) uses a static permittivity of 17 to 22 by axis.", "The remaining notes are on the crystal's structure and ground state.", "A real form can lie above another if it is made at high pressure or temperature. DFT can also misrank two forms, as r²SCAN puts rutile above anatase, and hcp Co above bcc."], "caution": "Some of these results are doubtful; see the notes after them.", "values": {"host_band_gap_eV": 1.36, "stable_charges": null, "transition_levels": [{"charges": "+2/0", "above_valence_band_eV": 0.4, "below_conduction_band_eV": 0.96}], "formation_energy_with_fermi_level_at_valence_band_top_eV": {"+2": 1.24, "+1": 1.74, "0": 2.04}, "formation_energy_with_fermi_level_in_mid_gap_eV": 2.04, "growth_for_these_energies": {"favours_the_defect": "most", "chemical_potentials_from_elements_at_0_K_eV": {"Se": -0.45}, "in_equilibrium_with": ["the phases into which the crystal would decompose, in its place", "elemental Ge"]}, "capture_of_a_carrier": {"charge_before": 2, "captures": "electron", "zero_phonon_line_eV": 0.85, "relaxation_energy_eV": 0.38, "mean_phonon_energy_meV": 9, "huang_rhys_factor": 42.2, "classical_barrier_to_nonradiative_capture_eV": 0.15, "emission_peak_if_radiative_eV": 0.48, "emission_width_at_300_K_eV": 0.33}}, "structure": {"cell": {"a": 10.957, "b": 3.798, "c": 4.547}, "sites": [["Ge", "4c", 0.1242, 0.25, 0.1164], ["Se", "4c", 0.3518, 0.25, 0.9896]], "relaxed_in": "r²SCAN+rVV10", "starting_structure": "a measured one from the Crystallography Open Database"}, "ground_state": {"method": "r²SCAN+rVV10", "program": "our DFT code", "energy_above_hull_meV_per_atom": 29, "magnetic_order": "none"}, "notes_on_the_results": {"notes": ["Aligned by the mean electrostatic potential, HSE06's valence-band top lies 0.13 eV below r²SCAN+rVV10's, and its conduction-band bottom 0.20 eV above r²SCAN+rVV10's, whose gap is 1.02 eV with the supercell's settings. Unless it is said below, a deep level stays put while those edges move, so its depth changes by that edge's shift.", "With r²SCAN+rVV10, VASP also relaxed the states that are stable or nearly so in a larger supercell, of 96 atoms whose images lie 14.2 Å apart, and corrected them likewise. That changed their energies by +0.15 eV at +2, +0.24 eV at +1 and +0.27 eV at 0. The results include those changes, while the structures, the relaxation that follows a capture and any other state's energy are the first cell's. Counting from the valence-band top, the first cell alone gave (+2/0) at 0.34 eV. A still larger cell might move the formation energy by up to as much again, either way.", "The level (+2/0) takes more than one electron at once (negative U), and there the charge +1 lies 0.11 eV higher.", "At a charge of +2, its 3 nearest Ge (at first 2.56 Å away) move by 0.5 to 0.8 Å outwards. At a charge of 0, its 3 nearest Ge (at first 2.56 Å away) move by up to 0.6 Å outwards and 0.8 Å inwards.", "These energies put the crystal 13 meV per atom above its competing phases of other formulas, which is within the functional's error, so it is taken as level with them, which narrows the chemical potentials' range or fixes them.", "At a charge of +2 the defect can capture an electron from the conduction-band bottom, which frees 0.85 eV. The atoms then move, by 9.2 amu^½ Å in mass-weighted distance, and give 0.38 eV to phonons, so the emission peaks at 0.48 eV. Of that relaxation, 0.03 eV is the correction for the cell's size, mostly for the ions' polarisation beyond it. The motion and its forces are only those within the cell. By the forces that set off that motion, the phonons' mean energy is 9 meV, and so the Huang–Rhys factor is 42. That makes the band 0.14 eV wide at half its height in the cold, and 0.33 eV at 300 K. The two states' parabolas cross 0.15 eV up, which is the classical barrier to capture without light. Any error in HSE06's gap passes into these energies. This capture is at the level (+2/+1), 0.50 eV above the valence-band top and 0.85 eV below the conduction-band bottom. That isn't among the levels above, since the state at a charge of +1 misses being stable by 0.11 eV where it comes nearest. In that state, with one unpaired electron and 62% of the atoms' spin on two Ge, its 3 nearest Ge (at first 2.56 Å away) move by up to 0.8 Å outwards and 0.3 Å inwards. Stiff modes rule the phonons' mean energy, so the Huang–Rhys factor is a lower bound. In our tests in GaN, this method's emission peaks were 0.15 to 0.9 eV too low.", "No run was made at a negative charge, since the search stops where PBEsol shows no level of the defect's own for more electrons, so such a state isn't ruled out.", "A separate search, for the crystal's doping limits, found this defect lower in the first supercell, with a formation energy at the valence-band top of 2.59 eV at a charge of −1 and 3.54 eV at −2. So which charges are stable isn't settled, nor is any level or energy that this undercuts. With the Fermi level at the conduction-band bottom, Ge on Se's site and a distant vacancy of Ge together cost 2.7 eV less, so there this vacancy may turn into such a pair.", "These numbers aren't settled, and are only for information. The charges that came out stable are +2 and 0.", "The remaining notes are on the crystal's structure and ground state.", "The crystal lies 29 meV per atom above another structure of this formula, one from Alexandria in space group R-3m.", "At its size, the gap in r²SCAN+rVV10 is typically 20 to 40% too narrow, by our tests, and can be under half the real one."]}, "run_times": {"this_property": ["Our DFT code, r²SCAN single point, 2 runs (8 atoms): 8 s (60 k-points) and 13 s (210 k-points) on 4 vCPUs (AMD EPYC).", "Our DFT code, r²SCAN single point with band energies, 3 runs (8 atoms): from 5 s (120 k-points, bands at 4 k-points) to 14 s (60 k-points, bands at 84 k-points) on 4 vCPUs (AMD EPYC), summing to 28 s.", "Our DFT code, HSE06 single point with band energies (8 atoms, 108 k-points, bands at 6 k-points): 1.9 min on 16 vCPUs (AMD EPYC).", "Our DFT code, r²SCAN DFPT Γ-point phonons, permittivity and Born charges with their ground state (8 atoms, 120 k-points, 576-point k-mesh for the density and further k-points of its own for the field's response): 93 s on 16 vCPUs (AMD EPYC).", "pydefect, finite-size charge corrections, 10 runs: 2 to 3 s each on 4 vCPUs (AMD EPYC), summing to 21 s.", "Its runs, timed or not, include those on the perfect crystal, and any on an element, but not those behind its hull of competing phases."]}}